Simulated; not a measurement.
{"formula": "TlSnVBr6", "space_group": "P312", "property": "electric field gradients and quadrupole couplings", "method": {"name": "r²SCAN+U+rVV10 (U = 1 eV on V)", "program": "dft", "known_error": "In our tests on 74 crystals, none a known magnet or with a U, 83 quadrupole couplings lay typically 10% from the measured ones, but small ones can be far off, and in four salts with nearly degenerate d orbitals Fe's Mössbauer splittings were mostly 1.6 to 3 times too large."}, "notes": ["The gradients are for atoms at rest. Vzz is the tensor's principal value of largest size. A coupling is the size of eQVzz/h, for the isotope's tabulated quadrupole moment Q (Stone, IAEA, INDC(NDS)-0833, 2021).", "Spin–orbit coupling is left out, which can move the gradients at and beside Tl and Sn. In our tests it moved some heavy elements' by next to nothing, and Bi's in Bi₂Se₃ by over half.", "We haven't compared a gradient at Tl with measurement, so the known error doesn't cover it.", "The gradients are those of the magnetic state, whose order, uneven filling of the orbitals or slight distortion can give a site a gradient or an asymmetry that the structure's symmetry forbids. Where it makes a site's atoms differ, the largest is given. An NQR line leaves out the hyperfine field of that order, which would split it.", "The remaining notes are on the crystal's structure and ground state.", "In our tests on five chlorides and bromides, the gap in r²SCAN with a U was up to 1.5 eV too narrow.", "r²SCAN+U+rVV10 can choose the wrong magnetic order, or give one to a crystal that really has none."], "values": {"sites": {"Tl": {"Vzz_1e21_V_per_m2": -3.13, "asymmetry": 0.0}, "Sn": {"Vzz_1e21_V_per_m2": 1.78, "asymmetry": 0.0}, "V": {"Vzz_1e21_V_per_m2": 0.058, "asymmetry": 0.0, "isotope": "51V", "quadrupole_coupling_size_MHz": 0.073, "highest_NQR_line_MHz": 0.016}, "Br": {"Vzz_1e21_V_per_m2": -21.7, "asymmetry": 0.66, "Vzz_axis": "at 88° to its shortest bond (to V)", "isotope": "79Br", "quadrupole_coupling_size_MHz": 162, "highest_NQR_line_MHz": 86.7}}}, "structure": {"cell": {"a": 7.047, "c": 6.931}, "sites": [["Tl", "1a", 0, 0, 0], ["Sn", "1d", "1/3", "2/3", 0.5], ["V", "1f", "2/3", "1/3", 0.5], ["Br", "6l", 0.3789, 0.022, 0.7211]], "relaxed_in": "r²SCAN+U+rVV10 (U = 1 eV on V)", "starting_structure": "a calculated one from the Alexandria database"}, "ground_state": {"method": "r²SCAN+U+rVV10", "program": "dft", "energy_above_hull_meV_per_atom": 66, "magnetic_order": "antiferromagnetic"}, "notes_on_the_results": {"notes": ["By Löwdin's projections, Br's p orbital along the axis of Vzz holds 1.94 electrons, and the two across it 1.72 each on average. These counts move charge from anions to cations, so they compare only between sites with like neighbours, and to about 0.03 electron. In our tests such counts followed large changes of a gradient, but not always those of about 10%."]}, "run_times": {"this_property": ["r²SCAN+U+rVV10 single point with electric field gradients (18 atoms, 75 k-points, spin-polarised): 17 s on 16 vCPUs (AMD EPYC).", "r²SCAN+U+rVV10 single point (18 atoms, 75 k-points, spin-polarised): 53 s on 16 vCPUs (Intel Xeon).", "Together these used 19 vCPU-minutes."]}}